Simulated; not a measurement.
{"formula": "Mn4GeC2As", "space_group": "P-6m2", "property": "electric field gradients and quadrupole couplings", "method": {"name": "r²SCAN", "program": "dft", "known_error": "In our tests on 74 crystals, none a known magnet or with a U, 83 quadrupole couplings lay typically 10% from the measured ones, but small ones can be far off, and in four salts with nearly degenerate d orbitals Fe's Mössbauer splittings were mostly 1.6 to 3 times too large."}, "notes": ["The gradients are for atoms at rest. Vzz is the tensor's principal value of largest size. A coupling is the size of eQVzz/h, for the isotope's tabulated quadrupole moment Q (Stone, IAEA, INDC(NDS)-0833, 2021). A site's number counts its element's sites in the structure's order.", "The gradients are those of the magnetic state, whose order, uneven filling of the orbitals or slight distortion can give a site a gradient or an asymmetry that the structure's symmetry forbids. Where it makes a site's atoms differ, the largest is given. An NQR line leaves out the hyperfine field of that order, which would split it.", "The remaining notes are on the crystal's structure and ground state.", "r²SCAN can give a metal moments that are too large, or that the real one lacks, and can choose the wrong order."], "caution": "Some of these results are doubtful; see the notes after them.", "structure": {"cell": {"a": 3.029, "c": 11.51}, "sites": [["Mn", "2g", 0, 0, 0.3417], ["Mn", "2h", "1/3", "2/3", 0.1653], ["Ge", "1a", 0, 0, 0], ["C", "2i", "2/3", "1/3", 0.2523], ["As", "1d", "1/3", "2/3", 0.5]], "relaxed_in": "r²SCAN", "starting_structure": "a calculated one from the Open Quantum Materials Database"}, "values": {"sites": {"Mn1": {"Vzz_1e21_V_per_m2": 0.9, "asymmetry": 0.0, "isotope": "55Mn", "quadrupole_coupling_size_MHz": 7.18, "highest_NQR_line_MHz": 2.16}, "Mn2": {"Vzz_1e21_V_per_m2": -0.1, "asymmetry": 0.0, "isotope": "55Mn", "quadrupole_coupling_size_MHz": 0.778, "highest_NQR_line_MHz": 0.233}, "Ge": {"Vzz_1e21_V_per_m2": -12.9, "asymmetry": 0.0, "isotope": "73Ge", "quadrupole_coupling_size_MHz": 61.0, "highest_NQR_line_MHz": 10.2}, "C": {"Vzz_1e21_V_per_m2": 0.49, "asymmetry": 0.0}, "As": {"Vzz_1e21_V_per_m2": -9.05, "asymmetry": 0.0, "Vzz_axis": "along c", "isotope": "75As", "quadrupole_coupling_size_MHz": 68.0, "highest_NQR_line_MHz": 34.0}}}, "ground_state": {"method": "r²SCAN", "program": "dft", "energy_above_hull_meV_per_atom": 173, "magnetic_order": "antiferromagnetic"}, "notes_on_the_results": {"notes": ["By Löwdin's projections, As's p orbital along the axis of Vzz holds 1.35 electrons, and the two across it 1.18 each on average. These counts move charge from anions to cations, so they compare only between sites with like neighbours, and to about 0.03 electron. In our tests an imbalance of under 0.2 electron followed the gradient poorly.", "At Mn1, Mn2, Ge and C, a coarser mesh of k-points may change the gradient by up to a quarter, or by 0.04 × 10²¹ V/m² where it is small."]}, "run_times": {"this_property": ["r²SCAN single point with electric field gradients, 2 runs (8 atoms, spin-polarised): 1.7 min (2,646 k-points) and 3.8 min (5,103 k-points) on 16 vCPUs (Intel Xeon).", "r²SCAN single point (8 atoms, 1,280 k-points, spin-polarised): 27 s on 16 vCPUs (AMD EPYC).", "Together these used 94 vCPU-minutes."]}}